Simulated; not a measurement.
{"formula": "Ca2GaRuO6", "space_group": "P2_1/c", "property": "surface energy and band edges", "of": {"face": "(0 1 0)", "termination": "half a plane of O, with half a plane of O at 0.48 Å and Ca at 1.32 Å beneath it as cut"}, "method": {"name": "r²SCAN on a slab, with HSE06 for the band edges that are marked so", "program": "dft"}, "notes": ["The cut isn't flat, but goes round some atoms.", "The cut breaks 19.7 Ca–O (2.34 to 2.67 Å) and 9.8 Ga–O (1.98 to 1.99 Å) bonds per nm², for the two new faces together.", "The slab is bare and stoichiometric. A learned potential (PET-OMat) chose its cut and starting positions, from which r²SCAN relaxed it, with its middle held.", "The remaining notes are on the crystal's structure and ground state.", "r²SCAN can choose the wrong magnetic order, or give one to a crystal that really has none."], "caution": "Some of these results are doubtful; see the notes after them.", "values": {"surface_energy_J_per_m2": null, "ionisation_energy_eV": null, "electron_affinity_eV": null}, "structure": {"cell": {"a": 5.35, "b": 5.465, "c": 9.299, "beta": 125.12}, "sites": [["Ca", "4e", 0.2605, 0.0502, 0.7491], ["Ga", "2a", 0, 0, 0], ["Ru", "2d", 0.5, 0, 0.5], ["O", "4e", 0.1662, 0.0219, 0.2511], ["O", "4e", 0.2498, 0.7047, 0.0436], ["O", "4e", 0.3425, 0.2083, 0.0447]], "relaxed_in": "r²SCAN", "starting_structure": "a calculated one from the Alexandria database", "slab": {"atoms": 120, "thickness_A": 16.4, "surface_cell": {"a": 7.61, "b": 10.7, "gamma": 90.0}}}, "ground_state": {"method": "r²SCAN", "program": "dft", "energy_above_hull_meV_per_atom": 0, "magnetic_order": "antiferromagnetic"}, "notes_on_the_results": {"notes": ["The slab, or the cell that it's set against, may not have kept the crystal's state of spins and orbitals, since the slab has under a quarter of that cell's gap. So its figures are unreliable, and none is given as a value.", "The remaining notes are on the crystal's structure and ground state.", "Without a U, the gap in r²SCAN of a compound with moments on an open d shell can be several times too narrow.", "The ground state leaves out spin–orbit coupling, which is strong on Ru, and can change or remove the moments, and with them the order and any gap."], "on_the_method": {"known_error": "None applies, since it gives no value."}}, "run_times": {"this_property": ["The learned potential PET-OMat, first guess at the structure, which DFT may not use (40 atoms): 7 s on 4 vCPUs (Intel Xeon).", "The learned potential PET-OMat, screening and relaxations of candidate slabs, 4 runs: from 2.8 min (at most 96 atoms, 1 face) to 13 min (at most 200 atoms, 8 faces) on 16 vCPUs, summing to 23 min.", "r²SCAN relaxation in a fixed cell, 8 runs (spin-polarised, cell with vacuum): from 56 s (80 atoms, 6 k-points, 6 steps) to 6.5 min (120 atoms, 9 k-points, 6 steps) on 16 vCPUs, summing to 29 min.", "r²SCAN single point, 18 runs (spin-polarised): from 14 s (40 atoms, 30 k-points) to 4.5 min (120 atoms, 16 k-points, cell with vacuum) on 16 vCPUs, summing to 29 min.", "r²SCAN single point with band energies, 5 runs (spin-polarised): from 12 s (40 atoms, 16 k-points, bands at 1 k-point) to 8.0 min (120 atoms, 16 k-points, bands at 20 k-points, cell with vacuum) on 16 vCPUs (AMD EPYC), summing to 30 min.", "HSE06 single point (40 atoms, 16 k-points, spin-polarised): 74 s on 16 vCPUs (AMD EPYC).", "HSE06 single point, 4 runs (80 atoms, spin-polarised, cell with vacuum): from 6.2 min (4 k-points) to 22 min (9 k-points) on 16 vCPUs, summing to 58 min.", "Together these used 45 vCPU-hours.", "These runs were for 4 cuts of its faces together."]}}